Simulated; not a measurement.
{"formula": "InNbSeS", "space_group": "P3m1", "property": "orbital make-up of the electronic states", "method": {"name": "r²SCAN, with Löwdin's projections of the states", "program": "our DFT code", "known_error": "In our tests on 61 crystals, our DFT code and VASP agreed within 0.05 eV on a centre and 1 point on a share nine times in ten, but another choice of orbitals often changes a share by 10 to 60% of itself, and typically moves a centre by 0.1 eV, or by 0.3 for an early metal's d and 0.7 for a metal's p."}, "notes": ["Our DFT code projects the states on free atoms' orbitals, made orthogonal by Löwdin's method, and our own script averages over energy, so counts and shares are approximate.", "A shell's centre is the mean energy of the middle 80% of its filled states, over all its element's atoms, and its marks are the means around their 10% and 90% points. Its count includes its share of the bonds, so a formally empty shell has one too.", "Energies are from the Fermi level, and states are counted down to −17 eV. A shell may have gaps between its marks, so its centre is a mean and needn't be a level. Weight in a distant band can pull a mark far out, and the centre too.", "Densities of states are of both spins, and are converged to about 5%, except beside narrow peaks and in dips. Those at the Fermi level are averaged over about 0.1 eV, so beside a steep edge they take in its tail.", "The rest of the states lies in shells that aren't named, such as most elements' outer s, or in no orbital, as between the atoms. Most metals' empty p shells aren't projected on, so their neighbours' counts and shares take in part of that weight.", "These states are calculated without spin–orbit coupling, which would split In 5p and Se 4p."], "structure": {"cell": {"a": 3.385, "c": 9.011}, "sites": [["In", "1a", 0, 0, 0], ["Nb", "1b", "1/3", "2/3", 0.4773], ["Se", "1a", 0, 0, 0.6651], ["S", "1a", 0, 0, 0.3079]], "relaxed_in": "r²SCAN", "starting_structure": "a calculated one from the Open Quantum Materials Database"}, "values": {"filled_shells": {"In 5s": {"electrons_per_atom": 1.3, "centre_eV": -4.63, "lower_mark_eV": -7.4, "upper_mark_eV": -1.0}, "In 5p": {"electrons_per_atom": 1.6, "centre_eV": null, "lower_mark_eV": null, "upper_mark_eV": -0.6}, "Nb 4d": {"electrons_per_atom": 4.2, "centre_eV": -2.84, "lower_mark_eV": null, "upper_mark_eV": -0.4}, "Se 4p": {"electrons_per_atom": 4.3, "centre_eV": -3.38, "lower_mark_eV": -5.4, "upper_mark_eV": -1.6}, "S 3p": {"electrons_per_atom": 4.4, "centre_eV": -3.87, "lower_mark_eV": -5.7, "upper_mark_eV": -1.8}}, "states_at_the_fermi_level_per_eV_per_atom": 0.39, "mean_states_per_eV_per_atom_in_ranges_from_the_fermi_level": {"−1.5 to 0 eV": 0.41, "−0.3 to 0 eV": 0.42, "0 to 0.3 eV": 0.32, "0 to 1.5 eV": 0.19}, "shares_at_the_fermi_level_percent": {"Nb 4d": 51, "In 5s": 12, "In 5p": 12, "S 3p": 10, "Se 4p": 9, "the rest": 5}, "states_at_the_fermi_level_per_eV_per_atom_of_its_element": {"In 5s": 0.19, "In 5p": 0.18, "Nb 4d": 0.8, "Se 4p": 0.14, "S 3p": 0.16}}, "ground_state": {"method": "r²SCAN", "program": "our DFT code", "energy_above_hull_meV_per_atom": 27, "magnetic_order": "none"}, "notes_on_the_results": {"notes": ["Part of In 5p lies far down, among the s bands, which pull its lower mark down to −9.7 eV, and can pull its centre too, which comes out at −3.40 eV, so neither is given as a value.", "Part of Nb 4d lies far down, among the s bands, which pull its lower mark down to −8.6 eV, so that isn't given as a value.", "Within 1.5 eV of the Fermi level the density of states, per eV and atom and averaged over about 0.1 eV, is highest (0.87) at −0.50 eV. It stays above half of that from −0.72 to −0.18 eV. Within 1.5 eV of the Fermi level it is lowest (0.11) at +0.90 eV."]}, "run_times": {"this_property": ["Our DFT code, r²SCAN single point with density of states (4 atoms, 576 k-points, 3,872-point k-mesh for the density of states): 41 s on 4 vCPUs (AMD EPYC)."]}}